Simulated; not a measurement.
{"material": "amorphous Zr₅₉Nb₁₁Te₃₀ oxide", "family": "optical oxide films and glasses", "design": {"base": "Zr", "second": "Te", "second_percent": 30, "third": "Nb", "third_percent": 11, "fourth": null, "fourth_percent": 0}, "nominal_atomic_percent": {"Nb": 3.6, "O": 67.27, "Te": 9.82, "Zr": 19.31}, "method": "One cell of this glass, which learned potentials quenched from the melt and DFT then relaxed. One cell's values scatter about the glass's. Springs kept the hot anions from pairing. So fast a quench leaves more disorder than a real glass has, and the composition may really crystallise or unmix. VASP then calculated the cells in r²SCAN+rVV10 at one k-point, without spin. A cell counts as relaxed if no force is over 0.15 eV/Å. A learned potential proposes how the ions follow a strain or a field, and directions in which it slides are pinned. That can leave one cell's modulus a fifth too high. The moduli are Voigt's averages, an upper bound. Neighbours are counted within 1.32 times the cation's usual distance to its three nearest anions, and their means are over the cations. The mean bond length averages each kind of bond's median. The formation energy is from the elements' crystals and molecules, whose runs had their own cutoff and k-meshes, with no correction. The electrons' responses are plain r²SCAN's. The spectrum is of independent electrons on a finer mesh, with the empty bands raised by HSE06's shift. Tauc's line is fitted where α is 30,000 to 200,000 per cm, and no gap is given where it ends well below the cells' lowest transitions. The index is at 633 nm, from ε∞ in a finite field, with that spectrum's dispersion.", "check_against_measurements": {"summary": "Against measurements on dense films and bulk glasses of oxides and oxynitrides, this method's mean error, and its root-mean-square error in a change, were: density 1% low and 5% (45 cases); Young's modulus 18% low and 21% (29 cases); index 1% high and 3% (34 cases); dielectric constant κ 3% low and 37% (76 cases); Tauc gap 13% low and 23% (31 cases, and 1 with no value). Over amorphous materials of all sorts, they were 1% high and 2% for 50 bond lengths, and 1% high and 13% for 53 coordination numbers. No formation energy or thermal conductivity was compared.", "properties": {"density": {"bar": "met", "least_change_taken_as_resolved": "12%"}, "Young's modulus": {"bar": "missed, with an error in a change of 21% (23% among films), against a bar of 11% and 64% for predicting no change", "least_change_taken_as_resolved": "26%"}, "refractive index": {"bar": "missed, with an error in a change of 4.1% among films, against a bar of 3.5% and 19% for predicting no change", "least_change_taken_as_resolved": "7%"}, "dielectric constant κ": {"bar": "missed, with an error in a change of 37% (45% among films), against a bar of 15% and 90% for predicting no change", "least_change_taken_as_resolved": "57%"}, "Tauc gap": {"bar": "missed, with an error in a change of 23%, against a bar of 9% and 39% for predicting no change", "least_change_taken_as_resolved": "26%"}, "mean bond length": {"bar": "missed, with an error in a change of 2.7% among films, against a bar of 2% and 22% for predicting no change", "least_change_taken_as_resolved": "4%"}, "mean coordination number": {"bar": "missed, with an error in a change of 13% (15% among films), against a bar of 10% and 69% for predicting no change", "least_change_taken_as_resolved": "17%"}}}, "known_limit": "In the comparison with measurements, five of nine films with much La or Zr had a calculated κ of 1.6 to 1.8 times the measured one, though two of LaLuO₃ had a third too little. So a rise in κ that comes from adding either may not be real.", "atoms_in_the_cell": {"Nb": 4, "O": 68, "Te": 10, "Zr": 19}, "density_g_per_cm3": 5.358, "youngs_modulus_gpa": 91.387, "mean_coordination": 5.667, "mean_bond_length_angstrom": 2.076, "formation_energy_ev_per_atom": -2.803, "bulk_modulus_gpa": 67.367, "shear_modulus_gpa": 35.869, "failures": [], "structure_from_the_learned_potential": {"cubic_cell_side_angstrom": 11.127, "positions_angstrom": {"Nb": [[8.508, 8.736, 0.99], [6.857, 4.589, 8.644], [5.824, 1.442, 8.849], [1.89, 0.213, 9.92]], "O": [[0.499, 10.068, 9.865], [8.488, 5.309, 7.444], [9.822, 5.634, 10.373], [10.017, 8.418, 5.035], [3.817, 6.308, 5.373], [8.557, 10.08, 7.368], [5.116, 0.569, 4.654], [4.644, 1.643, 7.079], [1.266, 2.304, 3.11], [6.64, 5.076, 10.633], [3.599, 1.392, 10.549], [4.999, 6.173, 1.375], [9.766, 5.367, 1.884], [0.733, 10.601, 3.521], [1.445, 0.481, 0.924], [8.487, 9.884, 10.498], [8.276, 3.632, 9.387], [8.912, 4.474, 4.785], [2.509, 0.916, 5.611], [2.33, 7.073, 7.615], [10.902, 4.346, 8.164], [5.477, 3.334, 9.06], [0.926, 1.893, 9.697], [4.752, 3.208, 0.991], [3.146, 10.017, 10.647], [9.878, 1.996, 4.686], [8.12, 1.382, 2.255], [6.162, 8.808, 9.866], [7.001, 10.291, 1.28], [0.375, 7.101, 2.732], [2.255, 7.2, 0.667], [6.591, 1.046, 10.618], [4.707, 0.361, 1.684], [10.217, 8.123, 0.511], [9.513, 0.74, 9.519], [7.268, 1.306, 7.811], [3.38, 5.545, 2.91], [6.05, 2.296, 3.292], [9.977, 10.772, 1.338], [0.154, 4.543, 3.954], [4.823, 8.124, 7.211], [7.272, 7.569, 6.224], [4.781, 8.484, 0.805], [3.928, 3.407, 3.835], [8.82, 7.867, 8.728], [1.014, 2.867, 5.963], [5.06, 10.886, 8.967], [2.435, 0.193, 8.131], [8.149, 6.789, 4.066], [8.651, 8.861, 2.809], [6.376, 6.518, 8.64], [3.883, 6.746, 9.699], [7.558, 7.201, 0.681], [10.668, 6.014, 6.1], [7.36, 2.231, 5.43], [1.048, 4.408, 1.182], [3.576, 3.741, 6.222], [11.067, 8.474, 7.679], [10.851, 10.883, 6.147], [9.73, 2.233, 7.288], [6.193, 4.326, 6.809], [7.995, 10.877, 4.524], [7.385, 4.19, 2.037], [0.793, 6.641, 9.763], [5.847, 9.279, 3.995], [9.422, 2.698, 0.191], [6.302, 10.069, 6.519], [6.223, 4.534, 4.356]], "Te": [[3.491, 1.833, 1.259], [2.766, 4.767, 4.65], [2.686, 2.009, 7.171], [3.627, 7.417, 2.007], [11.065, 3.471, 2.363], [2.286, 7.796, 9.528], [4.114, 6.385, 7.342], [4.766, 10.004, 5.46], [0.575, 10.107, 1.679], [0.381, 9.105, 5.942]], "Zr": [[10.155, 6.339, 3.95], [0.148, 6.364, 0.774], [0.671, 1.202, 4.685], [5.802, 6.981, 10.684], [5.342, 4.389, 2.459], [9.777, 9.795, 8.978], [10.238, 2.656, 9.278], [8.459, 4.585, 0.295], [8.495, 0.744, 0.255], [7.441, 5.598, 5.653], [7.899, 8.818, 4.688], [8.027, 2.946, 3.595], [10.209, 6.328, 8.266], [5.145, 10.35, 10.945], [6.918, 8.585, 7.964], [10.433, 3.87, 6.165], [5.348, 2.744, 5.351], [8.602, 0.807, 6.28], [6.523, 0.252, 2.988]]}}, "structure_relaxed_by_dft": {"cubic_cell_side_angstrom": 11.147, "positions_angstrom": {"Nb": [[8.548, 8.745, 0.98], [6.876, 4.594, 8.648], [5.855, 1.457, 8.889], [1.882, 0.247, 9.954]], "O": [[0.508, 10.102, 9.867], [8.481, 5.321, 7.466], [9.834, 5.643, 10.379], [10.039, 8.422, 5.059], [3.762, 6.317, 5.409], [8.577, 10.112, 7.399], [5.147, 0.569, 4.679], [4.644, 1.638, 7.099], [1.216, 2.31, 3.099], [6.654, 5.079, 10.638], [3.555, 1.462, 10.6], [5.01, 6.166, 1.353], [9.776, 5.382, 1.872], [0.727, 10.629, 3.516], [1.383, 0.511, 0.924], [8.483, 9.906, 10.524], [8.278, 3.617, 9.409], [8.916, 4.482, 4.795], [2.505, 0.936, 5.637], [2.346, 7.176, 7.649], [10.89, 4.356, 8.171], [5.48, 3.333, 9.073], [0.921, 1.916, 9.711], [4.774, 3.194, 1.008], [3.153, 10.092, 10.707], [9.892, 1.999, 4.693], [8.14, 1.38, 2.262], [6.171, 8.818, 9.862], [7.037, 10.285, 1.312], [0.353, 7.137, 2.708], [2.278, 7.162, 0.677], [6.625, 1.039, 10.638], [4.751, 0.372, 1.661], [10.246, 8.132, 0.448], [9.543, 0.733, 9.551], [7.285, 1.309, 7.828], [3.45, 5.563, 2.949], [6.072, 2.298, 3.301], [9.987, 10.747, 1.355], [0.127, 4.563, 3.935], [4.857, 8.104, 7.198], [7.31, 7.594, 6.218], [4.774, 8.469, 0.777], [3.943, 3.4, 3.83], [8.826, 7.876, 8.743], [1.009, 2.887, 5.955], [5.037, 10.938, 9.014], [2.442, 0.225, 8.16], [8.153, 6.779, 4.067], [8.734, 8.816, 2.805], [6.377, 6.52, 8.643], [3.882, 6.744, 9.7], [7.568, 7.222, 0.659], [10.666, 6.021, 6.111], [7.377, 2.233, 5.445], [1.019, 4.414, 1.191], [3.596, 3.746, 6.205], [11.068, 8.505, 7.689], [10.865, 10.89, 6.137], [9.745, 2.232, 7.294], [6.201, 4.331, 6.821], [8.014, 10.882, 4.527], [7.411, 4.185, 2.043], [0.82, 6.635, 9.766], [5.87, 9.303, 4.02], [9.453, 2.71, 0.197], [6.292, 10.108, 6.565], [6.238, 4.537, 4.367]], "Te": [[3.52, 1.832, 1.291], [2.786, 4.753, 4.659], [2.705, 2.01, 7.197], [3.65, 7.406, 1.997], [11.051, 3.489, 2.364], [2.297, 7.803, 9.572], [4.096, 6.402, 7.363], [4.793, 10.033, 5.478], [0.581, 10.139, 1.685], [0.375, 9.117, 5.962]], "Zr": [[10.164, 6.363, 3.936], [0.157, 6.371, 0.758], [0.665, 1.211, 4.694], [5.815, 6.984, 10.688], [5.365, 4.391, 2.466], [9.795, 9.812, 9.012], [10.245, 2.658, 9.29], [8.465, 4.596, 0.295], [8.525, 0.739, 0.274], [7.449, 5.609, 5.663], [7.933, 8.819, 4.662], [8.052, 2.946, 3.612], [10.217, 6.339, 8.284], [5.166, 10.341, 10.957], [6.942, 8.596, 7.964], [10.448, 3.876, 6.169], [5.365, 2.739, 5.366], [8.614, 0.804, 6.295], [6.543, 0.254, 2.993]]}}, "run_times": ["melt and quench on the learned potential PET-MAD-S 1.6 (with VASP's single points, to correct its pressure), 6 runs (97 to 104 atoms): 9,158 to 13,725 s each on 4 vCPUs (AMD EPYC).", "r²SCAN+rVV10 relaxation in VASP, 6 runs (97 to 104 atoms): 466 to 2,349 s each on 16 vCPUs (AMD EPYC, Intel Xeon).", "r²SCAN response to a field in VASP, 4 runs (97 to 104 atoms): 1,538 to 3,711 s each on 16 vCPUs (AMD EPYC, Intel Xeon).", "r²SCAN+rVV10 force constants in VASP, 4 runs (97 to 104 atoms): 583 to 966 s each on 16 vCPUs (AMD EPYC, Intel Xeon).", "r²SCAN+rVV10 elastic constants in VASP, 5 runs (97 to 104 atoms): 833 to 1,374 s each on 16 vCPUs (AMD EPYC, Intel Xeon).", "HSE06 levels in VASP, 4 runs (97 to 104 atoms): 164 to 685 s each on 16 vCPUs (AMD EPYC, Intel Xeon).", "r²SCAN optical spectrum in VASP, 4 runs (97 to 104 atoms): 694 to 1,645 s each on 16 vCPUs (AMD EPYC).", "r²SCAN+rVV10 elastic constants in VASP, with no result: 1,642 s on 16 vCPUs (AMD EPYC)."]}